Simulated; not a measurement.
{"formula": "Sr21Co14O43", "space_group": "P-1", "property": "magnetic ground state among collinear orders", "method": {"name": "r²SCAN+U (U = 2.3 eV on Co)", "program": "dft", "known_error": "On oxides and halides with a U in our tests, it told rightly whether a magnet has a net moment or is an antiferromagnet in 158 of 184, missed measured ordered moments by 0.3 μB on average, and gave an order to 10 of 11 that really have none. Its competing phases and elements may have used any of our builds. Put on one zero, their energies agreed within 0.13 meV per atom in nine of ten, but about one magnetic run in fifty ended in another state."}, "notes": ["The moments are spins alone, and a site's is that within a sphere whose radius is about 0.4 of its atom's shortest bond.", "A label such as Co1 counts that element's sites, in the structure's order.", "In our tests on oxides, the gap in r²SCAN with a U missed measured ones by 0.5 eV on average, and was about as often too wide as too narrow.", "With a U, an order of the d orbitals can distort a crystal far more than it really does."], "caution": "Some of these results are doubtful; see the notes after them.", "values": {"magnetic_order": "antiferromagnetic", "kind_of_order_is_decided_in_this_method": false, "net_moment_μB_per_formula_unit": 0.0, "site_moments_μB": {"Co1": [2.83, -2.83], "Co4": [2.73, -2.73], "Co5": [2.75, -2.75], "Co6": [2.76, -2.76], "Co7": [2.32, -2.32], "Co2": [2.78, -2.78], "Co3": [2.74, -2.74], "O2": [0.22, -0.22], "O21": [0.22, -0.22], "O14": [0.29, -0.29], "O13": [0.19, -0.19], "O11": [0.11, -0.11], "O12": [0.11, -0.11], "O10": [0.12, -0.12], "O9": [0.12, -0.12], "O3": [0.03, -0.03], "O6": [0.11, -0.11], "O20": [0.19, -0.19], "O19": [0.25, -0.25], "O4": [0.13, -0.13], "O5": [0.16, -0.16], "O8": [0.18, -0.18], "O7": [0.18, -0.18], "O17": [0.25, -0.25], "O18": [0.1, -0.1], "O15": [0.07, -0.07]}, "list_of_orders": [{"order": "spins opposed in all of the Co–Co pairs at 3.76 Å, all at 3.83 Å, all at 3.85 Å, all at 3.89 Å and all at 3.93 Å", "energy_meV_per_magnetic_atom": -106}, {"order": "spins opposed in none of the Co–Co pairs at 3.76 Å, all at 3.83 Å, all at 3.85 Å, all at 3.89 Å and all at 3.93 Å", "energy_meV_per_magnetic_atom": -97}, {"order": "the ground state's order (spins opposed in all of the Co–Co pairs at 3.76 Å, all at 3.83 Å, 2/3 at 3.85 Å, half at 3.89 Å and all at 3.93 Å)", "energy_meV_per_magnetic_atom": -94}, {"order": "spins opposed in all of the Co–Co pairs at 3.76 Å, all at 3.83 Å, 2/3 at 3.85 Å, 1/3 at 3.89 Å and 2/3 at 3.93 Å", "energy_meV_per_magnetic_atom": -84}, {"order": "parallel spins", "energy_meV_per_magnetic_atom": 0}]}, "structure": {"cell": {"a": 8.659, "b": 11.728, "c": 11.761, "alpha": 116.95, "beta": 94.27, "gamma": 94.37}, "sites": [["Sr", "1a", 0, 0, 0], ["Sr", "2i", 0.0052, 0.1838, 0.8154], ["Sr", "2i", 0.1395, 0.71, 0.7109], ["Sr", "2i", 0.1421, 0.5345, 0.8935], ["Sr", "2i", 0.1443, 0.8951, 0.5345], ["Sr", "2i", 0.2816, 0.4321, 0.4316], ["Sr", "2i", 0.2893, 0.2495, 0.6085], ["Sr", "2i", 0.2897, 0.6086, 0.2518], ["Sr", "2i", 0.4249, 0.3265, 0.9632], ["Sr", "2i", 0.4333, 0.1452, 0.1438], ["Sr", "2i", 0.4332, 0.9652, 0.3285], ["Co", "2i", 0.0028, 0.4074, 0.595], ["Co", "2i", 0.1392, 0.3137, 0.1089], ["Co", "2i", 0.1417, 0.1076, 0.3114], ["Co", "2i", 0.285, 0.8241, 0.0374], ["Co", "2i", 0.2867, 0.0319, 0.8289], ["Co", "2i", 0.4291, 0.5439, 0.748], ["Co", "2i", 0.4307, 0.7447, 0.5434], ["O", "1g", 0, 0.5, 0.5], ["O", "2i", 0.0002, 0.3117, 0.6856], ["O", "2i", 0.0759, 0.7752, 0.9493], ["O", "2i", 0.0781, 0.4361, 0.2597], ["O", "2i", 0.0786, 0.2565, 0.4304], ["O", "2i", 0.0844, 0.9491, 0.7806], ["O", "2i", 0.1426, 0.0094, 0.4042], ["O", "2i", 0.1457, 0.4105, 0.0132], ["O", "2i", 0.2144, 0.9964, 0.1602], ["O", "2i", 0.2151, 0.165, 0.9966], ["O", "2i", 0.2273, 0.4889, 0.6644], ["O", "2i", 0.2298, 0.6665, 0.4895], ["O", "2i", 0.2821, 0.1306, 0.7354], ["O", "2i", 0.2868, 0.7435, 0.1373], ["O", "2i", 0.354, 0.7076, 0.8791], ["O", "2i", 0.3568, 0.8711, 0.6936], ["O", "2i", 0.3706, 0.3739, 0.2095], ["O", "2i", 0.3724, 0.2052, 0.3727], ["O", "2i", 0.4307, 0.841, 0.4465], ["O", "2i", 0.4315, 0.4483, 0.8434], ["O", "2i", 0.4903, 0.0792, 0.9117], ["O", "2i", 0.4997, 0.5938, 0.4189]], "relaxed_in": "r²SCAN+U (U = 2.3 eV on Co)", "starting_structure": "a calculated one from the Materials Project"}, "ground_state": {"method": "r²SCAN+U", "program": "dft", "energy_above_hull_meV_per_atom": 11}, "notes_on_the_results": {"notes": ["By their coarse meshes of k-points, the list's energies can be several meV off.", "The crystal's relaxation began in space group C2/m with 78 atoms in the primitive cell, and didn't keep that symmetry.", "Spins are opposed in all of the Co1–Co1 pairs at 3.76 Å and in all of the Co3–Co4 pairs at 3.81 Å. The pairs that O bridges at over 140° are Co–O–Co at 3.76 to 3.94 Å (153 to 180°), all opposed; and Co–O–Co at 3.88 Å (156 to 169°), 2/3 opposed.", "This is the lowest state found from 79 collinear starts. The list's distances and energies, per Co, are from rougher runs with fewer k-points, on one structure close to the final one. With the two compared states relaxed and with the full k-points, this state lies 94 meV per Co below parallel spins. The order that is lowest in the list ends 8.5 meV per Co above this one. The list leaves out further states, from −81 up. In the list, the states at −106, −97, −84 and 0 are metals.", "The electrons with a U may settle in several states, and this is the lowest that a search found in this cell. The orbitals with a U have less symmetry than the starting structure, and the atoms were free to follow."]}}